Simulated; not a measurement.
{"formula": "RbMnO4", "space_group": "Pnma", "property": "lattice thermal conductivity", "of": {"temperature_K": 300}, "method": {"name": "the phonons' Boltzmann equation with three-phonon, four-phonon and isotope scattering, and wave-like tunnelling between branches, on forces from r²SCAN", "program": "The DFT code, phono3py 4.13 and FourPhonon 1.3, with our own scripts for the force constants", "known_error": "In our tests near 300 K, some in PBEsol, crystals that were too anharmonic for this method or had imaginary modes came out at 0.3 to 4 times the measured value."}, "notes": ["An element's sites are numbered in the order in which the structure lists them.", "Wavevectors q are in the reciprocal axes of the conventional cell.", "The remaining notes are on the crystal's structure and ground state.", "The gap in r²SCAN is typically 20 to 30% too narrow, by our tests."], "caution": "Some of these results are doubtful; see the notes after them.", "structure": {"cell": {"a": 9.574, "b": 5.62, "c": 7.626}, "sites": [["Rb", "4c", 0.1904, 0.25, 0.1513], ["Mn", "4c", 0.0467, 0.25, 0.7058], ["O", "4c", 0.1427, 0.25, 0.5354], ["O", "4c", 0.3855, 0.25, 0.8469], ["O", "8d", 0.0795, 0.0185, 0.8203]], "relaxed_in": "r²SCAN", "starting_structure": "a measured one from the Crystallography Open Database"}, "values": {"conductivity_W_per_m_K": null}, "ground_state": {"method": "r²SCAN", "program": "dft", "energy_above_hull_meV_per_atom": 12, "magnetic_order": "none"}, "notes_on_the_results": {"notes": ["The conductivity isn't settled, since at 300 K the calculated widths of its phonons are on average 61.6% of their frequencies, counting none as over 100%, and we trust this perturbation theory only up to 8%. Without four-phonon scattering, whose calculated rates are unsure once they are so high, the mean width would be 12.4%. The fitted force constants give no imaginary phonon.", "The solution itself came to 1.05 W/(m K), as a mean over directions. That and the figures below may be far off, and count as no values. In our tests, crystals that were too anharmonic mostly came out at 0.4 to 0.9 times their measured conductivities, but CuI at 4 times. The force constants were fitted to the forces in 58 randomly displaced supercells, with Born charges found by perturbation theory with r²SCAN.", "By direction, the solution came to 1.27 W/(m K) along a, 0.86 along b and 1.04 along c.", "The heat capacity is 1.80 MJ/(m³ K). In displacements as large as classical thermal motion's, the cubic forces are 15% of the harmonic ones. The strongest bonds set that figure, which says little of a loosely held atom. Over all the modes, most of which carry little heat, the phonons' widths are on average 61.6% of their frequencies, and would be 12.4% without four-phonon scattering. Four-phonon collisions make 78% of the scattering of those that carry the heat.", "Half of the heat is carried by phonons below 52 cm⁻¹, and nine tenths below 419, in a spectrum that reaches 1023 and whose widest gap runs from 436 to 936. Half is carried by free paths of over 0.14 nm, in modes that hold 8.0% of the heat capacity. Half is carried by phonons that are faster than 0.96 km/s, and half by those that live longer than 0.16 ps. These medians follow whichever modes still carry the heat, so more scattering can raise them.", "By frequency, in steps of 50 cm⁻¹ from zero, the shares of the heat are 49, 26, 7, 0, 0, 0, 0, 5 and 11%, with 3% above 450. By branch, counted from the lowest at each wavevector, the first 6 carry 15, 14, 4, 7, 3 and 1%, and the other 66 together 55%.", "These are the 8 modes with the largest shares of the heat on this mesh of 225 wavevectors, each with its number of equivalent wavevectors, its frequency, speed and lifetime, and their joint share: branch 4 at q = (0, 1/9, 1/5), ×4, 31 cm⁻¹, 3.0 km/s, 0.21 ps, 2.9%; branch 1 at q = (1/5, 0, 0), ×2, 11 cm⁻¹, 1.5 km/s, 1.6 ps, 2.9%; branch 2 at q = (1/5, 0, 0), ×2, 11 cm⁻¹, 1.6 km/s, 1.5 ps, 2.8%; branch 2 at q = (0, 0, 1/5), ×2, 15 cm⁻¹, 1.6 km/s, 0.84 ps, 2.1%; branch 2 at q = (0, 1/9, 0), ×2, 11 cm⁻¹, 1.7 km/s, 0.96 ps, 1.9%; branch 2 at q = (1/5, 1/9, 0), ×4, 14 cm⁻¹, 1.4 km/s, 0.65 ps, 1.8%; branch 1 at q = (1/5, 0, 1/5), ×4, 13 cm⁻¹, 1.2 km/s, 0.69 ps, 1.6%; branch 8 at q = (2/5, 1/9, 0), ×4, 46 cm⁻¹, 2.1 km/s, 0.29 ps, 1.4%. The modes nearest Γ also stand for the longer waves that the mesh misses, so their shares, and those of the lowest frequencies, depend on the mesh. The four-phonon rates are sampled at random, so the lifetime and share of a mode that is scattered mostly that way can be far off.", "It would be 14% higher without four-phonon scattering, the same with one isotope of each element, and the same by relaxation times, which treat every collision as resisting the flow. Tunnelling between modes gives 98% of it, or 1.0 W/(m K), which is left out of the shares of the heat above. In grains of 100 nm, whose walls scatter every phonon, it is 1.05 W/(m K), or 100% as much. That includes 1.0 W/(m K) of tunnelling, which was calculated again with the walls' scattering added to the modes' widths. Of the heat in those grains, tunnelling aside, half is carried below 52 cm⁻¹ and nine tenths below 419, and the lowest three branches carry 32%. With tunnelling, the conductivity within such a grain is 1.27 W/(m K) along a, 0.86 along b and 1.04 along c. Tunnelling isn't calculated again for the mean values without four-phonon scattering and with one isotope of each element, but is held at 1.0 W/(m K).", "By the fitted force constants, the lowest optical mode at Γ is 14 cm⁻¹, with 67% of its kinetic energy on O (35% on O1 and 31% on O2) and 23% on Mn; and the lowest mode of the waves that double the cell, at q = (0, 0, 1/2), is 18 cm⁻¹, moving the atoms mostly along b, with 39% of its kinetic energy on O (16% on O3 and 12% on O2), 35% on Rb and 27% on Mn. Under 40 cm⁻¹ the fit can be off by tens of cm⁻¹, and can hide a weak instability. A mode can be low because its atoms are heavy, so these shares needn't show which atom is held most loosely.", "At 300 K its phonons are strongly damped. Heat then also shifts their frequencies, which is left out, and can change the value by a third or more. The widths and the four-phonon share may be too high, and the conductivity too low, since the crystal has stiff bonds, with phonons up to 1023 cm⁻¹, and where such bonds swing, as in a molecular ion, this method can overstate four-phonon scattering.", "In its harmonic spectrum, by frozen waves, a mode at Γ or on the zone's boundary is too soft, beside the calculation's noise, to be sure of its frequency or that it's real."]}, "run_times": {"this_property": ["Drawing of randomly displaced supercells: 2 s on 4 vCPUs (AMD EPYC).", "r²SCAN single point, 62 runs: from 5 s (72 atoms, 3 k-points) to 37 s (120 atoms, 6 k-points) on 16 vCPUs, summing to 17 min.", "r²SCAN DFPT permittivity and Born charges with their ground state (24 atoms, 54 k-points, further k-points of its own for the field's response): 29 s on 16 vCPUs (AMD EPYC).", "phono3py and FourPhonon, phonon Boltzmann transport with three-phonon scattering and randomly sampled four-phonon processes, after a fit of force constants to given forces (24 atoms, 225 three-phonon q-points): 3.6 min on 16 vCPUs (Intel Xeon).", "Together these used 5.6 vCPU-hours."]}}